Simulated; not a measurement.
{"formula": "Zn3V2O8", "space_group": "Cmce", "property": "a calculation that gave no result", "of": {"calculation": "a search for hops corrected by DFT", "settings": {"ion": "Zn", "by": "interstitial", "directions": 1}}, "method": {"name": "a search for hops corrected by DFT, for the crystal as relaxed in r²SCAN", "program": "UPET 0.3.1, and the DFT code"}, "notes": ["The remaining notes are on the crystal's structure and ground state.", "In our tests on thirteen oxides of pentavalent V, the gap in r²SCAN was from 13% narrower than the measured one to 30% wider, and more often wider."], "structure": {"cell": {"a": 6.052, "b": 11.54, "c": 8.243}, "sites": [["Zn", "4a", 0, 0, 0], ["Zn", "8e", 0.25, 0.1361, 0.25], ["V", "8f", 0, 0.1223, 0.6202], ["O", "8f", 0, 0.0006, 0.7547], ["O", "8f", 0, 0.2501, 0.2277], ["O", "16g", 0.2284, 0.1183, 0.5011]], "relaxed_in": "r²SCAN", "starting_structure": "a calculated one from the Materials Project"}, "ground_state": {"method": "r²SCAN", "program": "dft", "energy_above_hull_meV_per_atom": 0, "magnetic_order": "none"}, "notes_on_the_results": {"notes": ["No barrier is given for interstitial Zn, since one candidate hop's saddle wasn't reached or wasn't sought, and the learned potential's rough energy halfway along it leaves open that this hop gives a lower path. The search ran in the learned potential PET-OMat, in a supercell of 78 atoms that repeats every 8.2 Å, with the crystal's lattice held. The interstitial is made by adding Zn²⁺, against a uniform background charge. As the potential relaxes it, without DFT, the interstitial can rest in several forms. Form A is a pair of Zn atoms 3.44 Å apart that share one Zn1 site. Form B, which is 0.09 eV higher, is at (0.00, 0.79, 0.04), with 4 O at 1.93 to 2.22 Å, 2 more O at 2.43 Å and 2 V at 2.53 to 2.96 Å. In r²SCAN, with the potential's correction for the cell's size, form A is the lowest, and form B is 0.17 eV higher. Energies are counted from the interstitial's lowest form, and the potential's values, with the same correction for the cell's size, are in brackets. Those, and the lengths of the hops, come from structures that the potential relaxed and DFT didn't. The interstitial's hop calculated in r²SCAN is one from form B to form B, of 3.26 Å, with its saddle at 1.50 eV (1.32). The potential's own energies, on structures that it relaxed and DFT didn't, give 1.32 eV. Taken as they stand, DFT's give a path along a at 1.50 eV, which includes +0.08 eV for the cell's size, from structures that the potential relaxed and DFT didn't. That figure fails a check, so it may be far off, and doesn't count as a value. Within one search, any second potential only recalculates the energies, with no atom moved, and its figures aren't given here."]}, "run_times": {"this_calculation": ["The learned potential PET-MAD, relaxations and nudged elastic bands for an interstitial's hops (79 atoms, at least 16 paths, minima and saddles relaxed again with 313 atoms): 52 min on 16 vCPUs (Intel Xeon).", "The learned potential PET-OMat, relaxations and nudged elastic bands for an interstitial's hops (79 atoms, at least 14 paths, minima and saddles relaxed again with 313 atoms): 1.7 h on 16 vCPUs (AMD EPYC).", "The learned potential PET-OMat, finite-difference Hessian to precondition DFT's steps, 3 runs (79 atoms): 51 to 59 s each on 4 vCPUs (AMD EPYC), summing to 2.7 min.", "r²SCAN single point, 7 runs (79 atoms, 1 k-point, charged cell): 10 to 12 s each on 4 vCPUs (AMD EPYC), summing to 77 s.", "Together these used 41 vCPU-hours."]}}